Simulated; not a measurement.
{"formula": "CaReO4", "space_group": "Pbcn", "property": "band gap", "method": {"name": "HSE06, without phonons or spin–orbit coupling", "program": "dft", "known_error": "In our one test on a magnet of a 4d or 5d metal HSE06's gap was about 2 eV wider than the measured one, and in 44 magnetic insulators of 3d metals it missed by 0.7 eV on average."}, "notes": ["The least direct gap is taken within one spin.", "HSE06's band edges were sought on its k-mesh, at points where the ground state's bands lie at or near their edges, and where its own levels pointed to a narrower gap. So a place that symmetry doesn't fix is usually taken from those bands, and is only rough.", "Spin–orbit coupling, which is left out, may change this gap.", "An atomic sphere holds only a third to three quarters of a 4d or 5d ion's spin.", "Coordinates of k are in the reciprocal axes of the conventional cell.", "The remaining notes are on the crystal's structure and ground state.", "The magnetic orders were compared without spin–orbit coupling, which is strong on Re, and can change which is lowest.", "r²SCAN can choose the wrong magnetic order, or give one to a crystal that really has none."], "caution": "Some of these results are doubtful; see the notes after them.", "values": {"band_gap_eV": 1.56, "gap_type": "indirect", "valence_top_at": "near k = (0.1, 0.02, 0.45)", "conduction_bottom_at": "Γ", "least_direct_gap_eV": 1.63, "least_direct_gap_at": "near k = (0, 0, 0.25)", "band_gap_with_spin_orbit_eV": null, "sizes_of_the_largest_moments_within_atomic_spheres_μB": {"Re": 0.4}}, "structure": {"cell": {"a": 5.233, "b": 12.43, "c": 4.997}, "sites": [["Ca", "4c", 0, 0.1548, 0.25], ["Re", "4c", 0, 0.4166, 0.25], ["O", "8d", 0.2093, 0.4586, 0.5278], ["O", "8d", 0.2025, 0.3171, 0.0937]], "relaxed_in": "r²SCAN", "starting_structure": "a calculated one from the Alexandria database"}, "ground_state": {"method": "r²SCAN", "program": "dft", "energy_above_hull_meV_per_atom": 0, "band_gap_eV": 0.36, "band_gap_with_spin_orbit_eV": 0.34, "magnetic_order": "ferromagnetic", "kind_of_order_is_decided_in_this_method": false}, "notes_on_the_results": {"notes": ["Both edges belong to the majority spin.", "HSE06 can hold up moments and open a false gap in a compound of a 4d or 5d metal that is really a metal, as many ruthenates and molybdates are.", "HSE06 with spin–orbit coupling isn't set up here for magnets. The change that the coupling makes in r²SCAN would leave a gap of 1.54 eV, but what it does to this partly filled shell there needn't hold in HSE06.", "The remaining notes are on the crystal's structure and ground state.", "The magnetic order is undecided, since the lowest states are too close to rank with confidence.", "The gap depends on the order: in r²SCAN and on the same k-points, another state, with opposed spins and no net moment, has a gap that is 0.23 eV wider."]}, "run_times": {"this_property": ["HSE06 single point with band energies (24 atoms, 30 k-points, bands at 9 k-points, spin-polarised): 2.0 min on 16 vCPUs (Intel Xeon)."]}}